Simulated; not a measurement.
{"formula": "AgCdAlTe3", "space_group": "Cm", "property": "point defect", "of": {"defect": "Li on Cd's site"}, "method": {"name": "r²SCAN+rVV10 supercell at one k-point, searched from several starting structures in PBEsol, corrected for its size, and set against HSE06's band edges", "program": "VASP 6.6.1, with our DFT code for the band edges and the permittivity, and pydefect 0.10.1 for the correction", "known_error": "Twenty-four acceptors' levels were 0.26 eV from measured ones on average, and mostly too deep; formation energies were 0.5 eV off for Schottky and Frenkel pairs, nearly all in halides, and a like calculation of neutral oxygen vacancies was 0.8 eV off."}, "notes": ["Charges from +1 to −1 were calculated, in a supercell of 48 atoms whose images lie 10.9 Å apart. There, at one mean-value k-point, away from Γ, VASP relaxed eight defect structures with PBEsol, and then, with r²SCAN+rVV10, the best at each charge that the defect held. A relaxation stops, often at its first step in the second functional, once it is predicted to gain under 4 meV more in the first or 8 meV in the second, and that gain is counted. One that runs out of steps may have up to 50 meV left. The size correction (after Kumagai and Oba) uses a static permittivity of 9.8 to 10.3 by axis.", "Only the nearest neighbours are listed, so longer bonds may be left out.", "The remaining notes are on the crystal's structure and ground state.", "r²SCAN+rVV10 puts Cu's and Ag's filled d levels too high, so such a compound's gap is typically 0.6 to 1.1 eV too narrow, and can close."], "caution": "Some of these results are doubtful; see the notes after them.", "values": {"host_band_gap_eV": 1.32, "stable_charges": [0, -1], "further_charges_may_be_stable": true, "transition_levels": [{"charges": "0/-1", "above_valence_band_eV": null, "below_conduction_band_eV": null}], "formation_energy_with_fermi_level_at_valence_band_top_eV": {"0": null, "-1": 0.54}, "formation_energy_with_fermi_level_in_mid_gap_eV": -0.12, "growth_for_these_energies": {"favours_the_defect": "most", "chemical_potentials_from_elements_at_0_K_eV": {"Li": -1.84, "Cd": -1.03}, "in_equilibrium_with": ["the phases into which the crystal would decompose, in its place", "elemental Te", "solid CdTe from the Materials Project", "solid AgAlTe₂ from the Materials Project", "solid Ag₂Te from the Materials Project", "solid LiAlTe₂ from the Materials Project"]}}, "structure": {"cell": {"a": 14.828, "b": 4.427, "c": 6.434, "beta": 115.74}, "sites": [["Ag", "2a", 0, 0, 0], ["Cd", "2a", 0.3283, 0, 0.3257], ["Al", "2a", 0.6595, 0, 0.6421], ["Te", "2a", 0.1602, 0, 0.8833], ["Te", "2a", 0.5014, 0, 0.2558], ["Te", "2a", 0.8242, 0, 0.5899]], "relaxed_in": "r²SCAN+rVV10", "starting_structure": "a calculated one, made by putting other elements into a structure from the Materials Project or the Crystallography Open Database and relaxing it with the learned potential PET-OMat"}, "ground_state": {"method": "r²SCAN+rVV10", "program": "our DFT code", "energy_above_hull_meV_per_atom": 20, "magnetic_order": "none"}, "notes_on_the_results": {"notes": ["Aligned by the mean electrostatic potential, HSE06's valence-band top lies 0.30 eV below r²SCAN+rVV10's, and its conduction-band bottom 0.12 eV above r²SCAN+rVV10's, whose gap is 0.90 eV with the supercell's settings. These values leave out spin–orbit coupling, which narrows the ground state's gap by 0.07 eV. Unless it is said below, a deep level stays put while those edges move, so its depth changes by that edge's shift.", "The level (0/−1) isn't settled: at a charge of 0, the search for a trapped hole found only one that has at most a quarter of its orbital on any one atom, and whose depth this method can't give. It isn't known whether the defect can turn positive.", "At a charge of −1, it has 4 Te at 2.70 to 2.76 Å, where Cd had 4 Te at 2.79 to 2.86 Å.", "These energies put the crystal 20 meV per atom above its competing phases of other formulas, which is within the functional's error, so it is taken as level with them, which narrows the chemical potentials' range or fixes them.", "These further numbers aren't settled. By r²SCAN+rVV10's own states, at +1, 0 and −1, (0/−1) lies 0.24 eV inside the valence band. A carrier in a wide orbital is counted from its band edge there, and moves with it from r²SCAN to HSE06. The energy of a hole in a wide orbital depends on the cell. At its one k-point, the perfect crystal's highest filled level lies 0.41 eV below the valence-band top. At a charge of 0 the search for a trapped hole found one that is bound by 0.04 eV, but only 17% of it lies on its leading atom. The distortion that traps the hole costs 0.08 eV, so that its light would peak at 1.21 eV.", "These numbers aren't settled, and are only for information. With the Fermi level at the valence-band top, the formation energy came out at 0.46 eV or less at a charge of 0. A bound isn't a run's energy, but that of the next charge with a weakly bound carrier added.", "With the Fermi level at the valence-band top, the formation energy is 1.31 eV at a charge of +1. By these runs that charge is never stable, and in a larger cell the defect may not keep it.", "With the Fermi level less than 0.78 eV below the conduction-band bottom its energy is below zero, so it would form until it had pushed the Fermi level back."]}, "run_times": {"this_property": ["Our DFT code, r²SCAN single point, 2 runs (6 atoms): 5 s (48 k-points) and 29 s (192 k-points) on 4 vCPUs.", "Our DFT code, r²SCAN single point with band energies (6 atoms, 135 k-points, bands at 164 k-points): 17 s on 16 vCPUs (Intel Xeon).", "Our DFT code, r²SCAN single point with band energies (6 atoms, 135 k-points, bands at 21 k-points): 22 s on 4 vCPUs (Intel Xeon Platinum 8488C).", "Our DFT code, HSE06 single point with band energies (6 atoms, 72 k-points, bands at 2 k-points): 77 s on 16 vCPUs (AMD EPYC).", "Our DFT code, HSE06 single point (6 atoms, 72 k-points): 59 s on 16 vCPUs (AMD EPYC).", "Our DFT code, r²SCAN single point with band energies (6 atoms, 135 k-points, bands at 4 k-points): 14 s on 4 vCPUs (AMD EPYC).", "Our DFT code, r²SCAN DFPT Γ-point phonons, permittivity and Born charges with their ground state (6 atoms, 135 k-points, further k-points of its own for the field's response): 66 s on 16 vCPUs (AMD EPYC).", "pydefect, finite-size charge corrections, 13 runs: 2 to 3 s each on 4 vCPUs (AMD EPYC), summing to 30 s.", "Its runs, timed or not, include those on the perfect crystal, and any on an element, but not those behind its hull of competing phases."]}}